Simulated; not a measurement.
{"formula": "Tl3Pu2TiS6", "space_group": "C2/m", "property": "orbital make-up of the electronic states", "method": {"name": "r²SCAN, with Löwdin's projections of the states", "program": "our DFT code", "known_error": "In our tests on 61 crystals, our DFT code and VASP agreed within 0.05 eV on a centre and 1 point on a share nine times in ten, but another choice of orbitals often changes a share by 10 to 60% of itself, and typically moves a centre by 0.1 eV, or by 0.3 for an early metal's d and 0.7 for a metal's p."}, "notes": ["Our DFT code projects the states on free atoms' orbitals, made orthogonal by Löwdin's method, and our own script averages over energy, so counts and shares are approximate.", "A shell's centre is the mean energy of the middle 80% of its filled states, over all its element's atoms, and its marks are the means around their 10% and 90% points. Its count includes its share of the bonds, so a formally empty shell has one too.", "Energies are from the valence-band top, and states are counted down to −12 eV, or −17 for Tl 6s, Tl 6p, Pu 6d, Ti 3d and S 3p. A shell may have gaps between its marks, so its centre is a mean and needn't be a level. Weight in a distant band can pull a mark far out, and the centre too.", "In reality the 5f states of Pu are much changed by spin–orbit coupling and by correlation, which are left out, so their figures are only a rough guide.", "The shares of the highest filled and the lowest empty state are means over any states that are degenerate with them. Those within 0.3 eV can differ, since a flatter band nearby can outweigh that state.", "The rest of the states lies in shells that aren't named, such as most elements' outer s, or in no orbital, as between the atoms. Most metals' empty p shells aren't projected on, so their neighbours' counts and shares take in part of that weight.", "The d shell of Pu is wide enough to take in part of the neighbours' states, so its weight in the filled states can be too high.", "These states are calculated without spin–orbit coupling, which would split Tl 6p.", "The remaining notes are on the crystal's structure and ground state.", "A partly filled 5f shell has several states in r²SCAN, and a calculation can end in one that is up to 0.1 eV per atom above the lowest, with another gap and another ranking of the magnetic orders.", "r²SCAN puts the filled 5f levels of plutonium too high and the empty ones too low, so the real gap may be much wider than r²SCAN's.", "r²SCAN can choose the wrong magnetic order, or give one to a crystal that really has none."], "caution": "The crystal's structure or ground state is in some doubt; see the notes after the results.", "values": {"filled_shells": {"Tl 6s": {"electrons_per_atom": 1.8, "centre_eV": -5.45, "lower_mark_eV": -7.1, "upper_mark_eV": -2.2}, "Tl 6p": {"electrons_per_atom": 0.9, "centre_eV": null, "lower_mark_eV": null, "upper_mark_eV": -2.5}, "Pu 6d": {"electrons_per_atom": 2.0, "centre_eV": null, "lower_mark_eV": null, "upper_mark_eV": -2.4}, "Pu 5f": {"electrons_per_atom": 5.3, "centre_eV": -0.95, "lower_mark_eV": -2.4, "upper_mark_eV": -0.2}, "Ti 3d": {"electrons_per_atom": 2.6, "centre_eV": -2.52, "lower_mark_eV": -6.3, "upper_mark_eV": -0.1}, "S 3p": {"electrons_per_atom": 4.6, "centre_eV": -3.37, "lower_mark_eV": -5.0, "upper_mark_eV": -2.1}}, "shares_within_0.3_eV_of_the_valence_band_top_percent": {"Pu 5f": 66, "Ti 3d": 24, "S 3p": 6, "Pu 6d": 2, "Tl 6p": 1, "the rest": 1}, "shares_within_0.3_eV_of_the_conduction_band_bottom_percent": {"Pu 5f": 60, "Ti 3d": 23, "Tl 6p": 5, "S 3p": 5, "Pu 6d": 4, "the rest": 2}, "shares_of_the_highest_filled_state_percent": {"Ti 3d": 56, "Pu 5f": 30, "S 3p": 8, "Pu 6d": 3, "the rest": 3}, "shares_of_the_lowest_empty_state_percent": {"Pu 5f": 79, "Ti 3d": 9, "Pu 6d": 7, "Tl 6p": 4, "S 3p": 1, "the rest": 1}, "other_spins_edge_below_the_valence_band_top_eV": 1.02, "other_spins_edge_above_the_conduction_band_bottom_eV": 0.47, "top_and_bottom_have_opposite_spins": false}, "structure": {"cell": {"a": 6.966, "b": 11.784, "c": 7.745, "beta": 106.36}, "sites": [["Tl", "2a", 0, 0, 0], ["Tl", "4g", 0, 0.33, 0], ["Pu", "4h", 0, 0.1679, 0.5], ["Ti", "2d", 0, 0.5, 0.5], ["S", "4i", 0.2621, 0, 0.6972], ["S", "8j", 0.2185, 0.3457, 0.6926]], "relaxed_in": "r²SCAN", "starting_structure": "a calculated one from the Alexandria database"}, "ground_state": {"method": "r²SCAN", "program": "our DFT code", "energy_above_hull_meV_per_atom": 40, "magnetic_order": "ferromagnetic", "kind_of_order_is_decided_in_this_method": false}, "notes_on_the_results": {"notes": ["Part of Tl 6p lies far down, among the s bands, which pull its lower mark down to −13.1 eV, and can pull its centre too, which comes out at −5.43 eV, so neither is given as a value.", "Part of Pu 6d lies far down, among the s bands, which pull its lower mark down to −13.3 eV, and can pull its centre too, which comes out at −5.72 eV, so neither is given as a value.", "The remaining notes are on the crystal's structure and ground state.", "The ground state's moments on plutonium are the spins alone, without the orbital moments that spin–orbit coupling brings. The real moments on plutonium, and their order, may be quite different, or they may vanish.", "The magnetic order is undecided, since the lowest states are too close to rank with confidence."]}, "run_times": {"this_property": ["Our DFT code, r²SCAN single point with density of states (12 atoms, 100 k-points, 800-point k-mesh for the density of states, spin-polarised): 2.6 min on 16 vCPUs (Intel Xeon)."]}}